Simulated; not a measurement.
{"formula": "K2YF5", "space_group": "Pnma", "property": "phonon spectrum", "method": {"name": "harmonic phonons by finite displacements in r²SCAN", "program": "The DFT code for the forces and phonopy 4.13 for the interpolation, with our own scripts for the force constants and sums", "known_error": "In our tests of r²SCAN on insulators without moments, the highest optical frequency at Γ, without any longitudinal shift, was typically 1.3% from the measured one (91 crystals) and the entropy at 298 K 1.2% (62), with nine in ten within about 6 and 4%, but one soft polar mode was 30% too low."}, "notes": ["The force constants are from frozen waves at 8 distinct wavevectors, on a superlattice that is at least 13 Å across.", "The LO–TO splitting is from Born charges and ε∞ found by perturbation theory with r²SCAN.", "The optical frequencies at Γ are without the shift of the longitudinal modes.", "The sums over the modes are given whether or not the crystal survives to each temperature, and leave out anharmonicity and thermal expansion.", "An instability between the calculated wavevectors could be missed, as could a weak one to a uniform strain.", "The Debye temperature is that of a Debye spectrum with the same mean frequency, and can lie far from the usual one, which rests on the sound waves.", "The dispersion's lines are in the reciprocal axes of the conventional cell, and run from Γ up to the wave that doubles the primitive cell. A point with * is interpolated, which is least sure for the lowest branches, and can make a real mode imaginary. At ζ = 0 the longitudinal modes have their shift for that direction. Only the lowest and the highest modes are listed, and … stands for the rest.", "Wavevectors q are in the reciprocal axes of the conventional cell.", "The remaining notes are on the crystal's structure and ground state.", "The gap of a halide in r²SCAN is typically 25 to 35% too narrow, by our tests."], "structure": {"cell": {"a": 10.723, "b": 7.244, "c": 6.563}, "sites": [["K", "8d", 0.1709, 0.0035, 0.0359], ["Y", "4c", 0.003, 0.25, 0.5652], ["F", "4c", 0.0122, 0.25, 0.8978], ["F", "4c", 0.1683, 0.25, 0.3705], ["F", "4c", 0.3063, 0.25, 0.8383], ["F", "8d", 0.0761, 0.5351, 0.649]], "relaxed_in": "r²SCAN", "starting_structure": "a measured one from the Crystallography Open Database"}, "values": {"has_imaginary_modes": false, "highest_frequency_cm-1": 465, "optical_frequencies_at_gamma_cm-1": [64, 69, 71, 71, 74, 74, 80, 86, 102, 103, 108, 108, 114, 115, 118, 120, 122, 125, 125, 129, 129, 130, 132, 134, 139, 139, 143, 144, 145, 151, 153, 159, 159, 167, 167, 170, 173, 175, 177, 179, 182, 190, 190, 193, 194, 200, 201, 201, 203, 207, 211, 215, 220, 225, 227, 238, 239, 244, 262, 262, 264, 267, 267, 268, 268, 280, 285, 294, 298, 310, 315, 321, 322, 331, 331, 332, 340, 341, 353, 358, 359, 363, 364, 371, 374, 378, 378, 380, 419, 429, 434, 442, 447], "highest_longitudinal_frequency_at_gamma_cm-1": 465, "frequencies_at_zone_boundary_cm-1": {"q = (1/2, 0, 0)": [35, 35, 40, 40, 60, 60, 72, 72, 91, 91, 96, 96, 107, 107, 110, 110, 110, 110, 119, 119, 120, 120, 127, 127, 135, 135, 137, 137, 143, 143, 145, 145, 152, 152, 165, 165, 168, 168, 170, 170, 177, 177, 182, 182, 185, 185, 197, 197, 199, 199, 203, 203, 215, 215, 223, 223, 224, 224, 243, 243, 248, 248, 264, 264, 266, 266, 274, 274, 281, 281, 303, 303, 305, 305, 321, 321, 331, 331, 343, 343, 351, 351, 358, 358, 369, 369, 375, 375, 376, 376, 422, 422, 444, 444, 448, 448], "q = (0, 0, 1/2)": [51, 51, 60, 60, 77, 77, 80, 80, 86, 86, 92, 92, 96, 96, 108, 108, 113, 113, 120, 120, 120, 120, 125, 125, 129, 129, 133, 133, 141, 141, 142, 142, 147, 147, 163, 163, 165, 165, 168, 168, 176, 176, 185, 185, 185, 185, 186, 186, 200, 200, 206, 206, 215, 215, 218, 218, 219, 219, 238, 238, 246, 246, 257, 257, 269, 269, 279, 279, 283, 283, 296, 296, 311, 311, 322, 322, 334, 334, 338, 338, 343, 343, 357, 357, 370, 370, 382, 382, 392, 392, 428, 428, 437, 437, 448, 448], "q = (1/2, 1/2, 0)": [58, 58, 58, 58, 73, 73, 73, 73, 98, 98, 98, 98, 112, 112, 112, 112, 116, 116, 116, 116, 126, 126, 126, 126, 141, 141, 141, 141, 147, 147, 147, 147, 149, 149, 149, 149, 167, 167, 167, 167, 182, 182, 182, 182, 186, 186, 186, 186, 201, 201, 201, 201, 213, 213, 213, 213, 229, 229, 229, 229, 255, 255, 255, 255, 272, 272, 272, 272, 296, 296, 296, 296, 317, 317, 317, 317, 342, 342, 342, 342, 354, 354, 354, 354, 369, 369, 369, 369, 398, 398, 398, 398, 446, 446, 446, 446], "q = (1/2, 0, 1/2)": [58, 58, 62, 62, 79, 79, 82, 82, 85, 85, 86, 86, 94, 94, 108, 108, 112, 112, 116, 116, 123, 123, 123, 123, 134, 134, 139, 139, 142, 142, 148, 148, 149, 149, 154, 154, 160, 160, 164, 164, 179, 179, 182, 182, 187, 187, 190, 190, 197, 197, 206, 206, 213, 213, 215, 215, 219, 219, 237, 237, 244, 244, 262, 262, 271, 271, 283, 283, 284, 284, 291, 291, 313, 313, 322, 322, 334, 334, 339, 339, 354, 354, 362, 362, 363, 363, 370, 370, 386, 386, 430, 430, 438, 438, 450, 450], "q = (0, 1/2, 0)": [58, 58, 62, 62, 71, 71, 76, 76, 85, 85, 105, 105, 107, 107, 111, 111, 115, 115, 117, 117, 127, 127, 128, 128, 131, 131, 142, 142, 145, 145, 148, 148, 160, 160, 160, 160, 163, 163, 163, 163, 178, 178, 183, 183, 184, 184, 184, 184, 201, 201, 204, 204, 211, 211, 214, 214, 227, 227, 238, 238, 253, 253, 261, 261, 270, 270, 271, 271, 290, 290, 303, 303, 312, 312, 320, 320, 336, 336, 340, 340, 357, 357, 364, 364, 368, 368, 375, 375, 395, 395, 397, 397, 445, 445, 446, 446], "q = (0, 1/2, 1/2)": [64, 64, 72, 72, 73, 73, 82, 82, 95, 95, 97, 97, 101, 101, 110, 110, 117, 117, 117, 117, 120, 120, 122, 122, 131, 131, 137, 137, 141, 141, 145, 145, 156, 156, 159, 159, 167, 167, 168, 168, 177, 177, 182, 182, 187, 187, 190, 190, 197, 197, 200, 200, 210, 210, 216, 216, 227, 227, 229, 229, 250, 250, 255, 255, 263, 263, 265, 265, 288, 288, 295, 295, 317, 317, 323, 323, 340, 340, 343, 343, 350, 350, 356, 356, 370, 370, 376, 376, 398, 398, 412, 412, 445, 445, 448, 448], "q = (1/2, 1/2, 1/2)": [67, 67, 67, 67, 81, 81, 81, 81, 96, 96, 96, 96, 100, 100, 100, 100, 119, 119, 119, 119, 122, 122, 122, 122, 134, 134, 134, 134, 143, 143, 143, 143, 156, 156, 156, 156, 170, 170, 170, 170, 181, 181, 181, 181, 190, 190, 190, 190, 196, 196, 196, 196, 214, 214, 214, 214, 226, 226, 226, 226, 255, 255, 255, 255, 263, 263, 263, 263, 292, 292, 292, 292, 320, 320, 320, 320, 338, 338, 338, 338, 357, 357, 357, 357, 369, 369, 369, 369, 409, 409, 409, 409, 446, 446, 446, 446]}, "dispersion_cm-1": {"(ζ, 0, 0)": {"ζ = 0": [0, 0, 0, 66, 69, 71, 71, 74, 74, 81, 86, 102, 103, 108, 108, 114, 115, "…", 429, 434, 442, 447, 455], "ζ = 1/4*": [18, 21, 32, 53, 58, 71, 72, 73, 82, 88, 89, 100, 105, 108, 108, "…", 425, 439, 443, 447, 453], "ζ = 1/2": [35, 35, 40, 40, 60, 60, 72, 72, 91, 91, 96, 96, 107, 107, 110, 110, 110, 110, 119, 119, 120, 120, 127, 127, 135, 135, 137, 137, 143, 143, "…", 375, 375, 376, 376, 422, 422, 444, 444, 448, 448]}, "(0, ζ, 0)": {"ζ = 0": [0, 0, 0, 64, 69, 71, 71, 74, 74, 81, 86, 102, 103, 108, 110, 114, 115, "…", 429, 434, 436, 442, 447], "ζ = 1/4*": [30, 32, 60, 68, 70, 71, 74, 76, 79, 91, 91, 95, 104, 107, 109, "…", 422, 435, 442, 444, 448], "ζ = 1/2": [58, 58, 62, 62, 71, 71, 76, 76, 85, 85, 105, 105, 107, 107, 111, 111, 115, 115, 117, 117, 127, 127, 128, 128, 131, 131, 142, 142, 145, 145, "…", 375, 375, 395, 395, 397, 397, 445, 445, 446, 446]}, "(0, 0, ζ)": {"ζ = 0": [0, 0, 0, 64, 69, 71, 71, 74, 75, 81, 86, 102, 103, 108, 108, 114, 115, "…", 429, 431, 442, 446, 465], "ζ = 1/4*": [28, 35, 52, 67, 69, 69, 73, 77, 77, 80, 89, 95, 106, 106, 108, "…", 423, 430, 444, 445, 459], "ζ = 1/2": [51, 51, 60, 60, 77, 77, 80, 80, 86, 86, 92, 92, 96, 96, 108, 108, 113, 113, 120, 120, 120, 120, 125, 125, 129, 129, 133, 133, 141, 141, "…", 382, 382, 392, 392, 428, 428, 437, 437, 448, 448]}}, "density_of_states": {"bin_width_cm-1": 25, "percent_of_modes": [0, 1, 5, 7, 11, 9, 9, 10, 8, 4, 7, 5, 4, 5, 7, 3, 2, 4, 0]}, "mean_frequency_cm-1": 218, "mean_frequency_by_element_cm-1": {"K": 138, "Y": 201, "F": 253}, "debye_temperature_of_the_mean_frequency_K": 418, "widest_gap_cm-1": 0, "zero_point_energy_meV_per_atom": 40.5, "vibrational_free_energy_meV_per_atom": {"50 K": 40, "100 K": 37, "200 K": 22, "298 K": -2, "600 K": -120, "1000 K": -334}, "vibrational_entropy_J_per_K_mol_atoms": {"50 K": 2.4, "100 K": 8.5, "200 K": 20.0, "298 K": 28.5, "600 K": 44.9, "1000 K": 57.4}, "isochoric_heat_capacity_J_per_K_mol_atoms": {"50 K": 5.2, "100 K": 12.8, "200 K": 20.0, "298 K": 22.4, "600 K": 24.3, "1000 K": 24.7}, "isochoric_specific_heat_at_298_K_J_per_g_K": 0.684, "mean_on_site_force_constant_N_per_m": {"K": 49, "Y": 289, "F": 84}, "rms_displacement_along_one_axis_at_298_K_Å": {"K": 0.124, "Y": 0.09, "F": 0.123}, "rms_displacement_along_one_axis_at_0_K_Å": {"K": 0.06, "Y": 0.038, "F": 0.067}, "rms_displacement_by_axis_at_298_K_Å": {"K": {"a": 0.12, "b": 0.122, "c": 0.13}, "Y": {"a": 0.098, "b": 0.077, "c": 0.093}, "F": {"a": 0.129, "b": 0.117, "c": 0.122}}}, "ground_state": {"method": "r²SCAN", "program": "dft", "energy_above_hull_meV_per_atom": 0, "magnetic_order": "none"}, "notes_on_the_results": {"notes": ["The zone's boundary is listed only where a wave doubles the cell. The softest mode there has 36% of its kinetic energy on F, 34% on Y and 30% on K, and moves the atoms mostly along c.", "The spectrum has no gap wider than 6 cm⁻¹."]}, "run_times": {"this_property": ["r²SCAN single point (32 atoms, 32 k-points): 23 s on 4 vCPUs (AMD EPYC).", "r²SCAN single point, 120 runs: from 12 s (32 atoms, 32 k-points) to 31 s (64 atoms, 16 k-points) on 16 vCPUs, summing to 47 min.", "r²SCAN DFPT permittivity and Born charges with their ground state (32 atoms, 24 k-points, further k-points of its own for the field's response): 18 s on 16 vCPUs (AMD EPYC).", "phonopy, phonon spectrum and thermal properties from given force constants (32 atoms): 13 s on 4 vCPUs (Intel Xeon).", "phonopy, phonon density of states from given force constants (32 atoms): 3 s on 4 vCPUs (Intel Xeon).", "phonopy, phonon dispersion from given force constants (32 atoms): 2 s on 4 vCPUs (Intel Xeon).", "Together these used 13 vCPU-hours."]}}